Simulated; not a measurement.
{"formula": "LuNiB4", "space_group": "Pbam", "property": "plasma frequency and Fermi velocity", "method": {"name": "r²SCAN", "program": "The DFT code and BoltzTraP2 26.3.1", "known_error": "In our tests on 28 metals, its plasma frequencies missed the measured ones by 13% in the median and were mostly too high, most of all in the magnets Fe and FeSn, at 1.7 and 2.6 times the measured."}, "notes": ["BoltzTraP2 interpolated the bands from 420 irreducible k-points. The sums over the Fermi surface are at 300 K, without spin–orbit coupling. The plasma frequency is Drude's, unscreened. All electrons are taken to have one mean free path λ, which isn't calculated. Correlations that make electrons heavier are left out."], "structure": {"cell": {"a": 5.837, "b": 11.321, "c": 3.337}, "sites": [["Lu", "4g", 0.1271, 0.1503, 0], ["Ni", "4g", 0.1338, 0.4117, 0], ["B", "4h", 0.0218, 0.6921, 0.5], ["B", "4h", 0.114, 0.5477, 0.5], ["B", "4h", 0.1364, 0.9672, 0.5], ["B", "4h", 0.2138, 0.8144, 0.5]], "relaxed_in": "r²SCAN", "starting_structure": "a calculated one from the Materials Project"}, "values": {"plasma_frequency_eV": 3.35, "rms_fermi_velocity_1e5_m_per_s": 3.75, "resistivity_times_mean_free_path_1e-16_ohm_m2": 17.7, "lowest_plasma_frequency_eV": 2.26, "highest_plasma_frequency_eV": 4.36, "resistivity_times_mean_free_path_along_best_axis_1e-16_ohm_m2": 10.8, "resistivity_times_mean_free_path_along_worst_axis_1e-16_ohm_m2": 35.4}, "ground_state": {"method": "r²SCAN", "program": "dft", "energy_above_hull_meV_per_atom": 0, "magnetic_order": "none"}, "notes_on_the_results": {"notes": ["The plasma frequency is 4.36 eV along c, 3.09 along a and 2.26 along b, with a root mean square of 3.35. On their own k-mesh, these sums have 0.28 states per eV and atom at the Fermi level.", "The resistivity times λ is 10.8 × 10⁻¹⁶ Ω m² along c, 20.5 along a and 35.4 along b, with a harmonic mean of 17.7."]}, "run_times": {"this_property": ["r²SCAN single point with band energies, 5 runs (24 atoms, 216 k-points): from 15 s (bands at 70 k-points) to 41 s (bands at 320 k-points) on 16 vCPUs (AMD EPYC), summing to 2.5 min.", "BoltzTraP2, band interpolation and Boltzmann transport, 3 runs (24 atoms): from 3 s (9 bands, 70 irreducible k-points) to 6 s (10 bands, 420 irreducible k-points) on 4 vCPUs (AMD EPYC), summing to 12 s.", "Together these used 40 vCPU-minutes."]}}